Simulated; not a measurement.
{"formula": "BaPd6As2", "space_group": "P4/mmm", "property": "plasma frequency and Fermi velocity", "method": {"name": "r²SCAN", "program": "The DFT code and BoltzTraP2 26.3.1", "known_error": "In our tests on 28 metals, its plasma frequencies missed the measured ones by 13% in the median and were mostly too high, most of all in the magnets Fe and FeSn, at 1.7 and 2.6 times the measured."}, "notes": ["BoltzTraP2 interpolated the bands from 312 irreducible k-points. The sums over the Fermi surface are at 300 K, without spin–orbit coupling. The plasma frequency is Drude's, unscreened. All electrons are taken to have one mean free path λ, which isn't calculated. Correlations that make electrons heavier are left out."], "values": {"plasma_frequency_eV": 3.3, "rms_fermi_velocity_1e5_m_per_s": 3.49, "resistivity_times_mean_free_path_1e-16_ohm_m2": 17.1, "lowest_plasma_frequency_eV": 2.72, "highest_plasma_frequency_eV": 3.55, "resistivity_times_mean_free_path_along_best_axis_1e-16_ohm_m2": 14.3, "resistivity_times_mean_free_path_along_worst_axis_1e-16_ohm_m2": 27.6}, "structure": {"cell": {"a": 4.202, "c": 9.711}, "sites": [["Ba", "1a", 0, 0, 0], ["Pd", "1b", 0, 0, 0.5], ["Pd", "1d", 0.5, 0.5, 0.5], ["Pd", "4i", 0, 0.5, 0.3134], ["As", "2h", 0.5, 0.5, 0.1865]], "relaxed_in": "r²SCAN", "starting_structure": "a calculated one from the Alexandria database"}, "ground_state": {"method": "r²SCAN", "program": "dft", "energy_above_hull_meV_per_atom": 76, "magnetic_order": "none"}, "notes_on_the_results": {"notes": ["The plasma frequency is 3.55 eV in the ab plane and 2.72 along c, with a root mean square of 3.30. On their own k-mesh, these sums have 0.65 states per eV and atom at the Fermi level.", "The resistivity times λ is 14.3 × 10⁻¹⁶ Ω m² in the ab plane and 27.6 along c, with a harmonic mean of 17.1."]}, "run_times": {"this_property": ["r²SCAN single point with band energies (9 atoms, 256 k-points, bands at 56 k-points): 25 s on 4 vCPUs (Intel Xeon).", "r²SCAN single point with band energies, 4 runs (9 atoms, 256 k-points): from 9 s (bands at 126 k-points) to 36 s (bands at 320 k-points) on 16 vCPUs, summing to 69 s.", "BoltzTraP2, band interpolation and Boltzmann transport, 3 runs (9 atoms, 6 bands): from 4 s (126 irreducible k-points) to 8 s (312 irreducible k-points) on 4 vCPUs, summing to 17 s.", "Together these used 21 vCPU-minutes."]}}